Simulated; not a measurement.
{"formula": "Rb2SrPaSe4", "space_group": "P2/m", "property": "altermagnetism and spin splitting", "method": {"name": "r²SCAN+rVV10", "program": "dft", "known_error": "Its classing of a given order agreed with a second analysis for all 137 antiferromagnets in our tests, so it is as sure as the calculated order and structure."}, "notes": ["The values leave out spin–orbit coupling.", "The remaining notes are on the crystal's structure and ground state.", "Few compounds of Pa have been made, so a missing competing phase is likelier than usual.", "A partly filled 5f shell has several states in r²SCAN, and a calculation can end in one that is up to 0.1 eV per atom above the lowest, with another gap and another ranking of the magnetic orders.", "The moments on protactinium are the spins alone, without the orbital moment, which opposes the spin and is usually as large or larger. The real moments on protactinium, and their order, may be quite different, or they may vanish.", "r²SCAN puts the filled 5f levels of protactinium too high and the empty ones too low, so the real gap may be much wider than r²SCAN's.", "With spin–orbit coupling a gap in r²SCAN+rVV10 is usually too narrow, so it needn't be nearer the real one than the gap without.", "r²SCAN+rVV10 can choose the wrong magnetic order, or give one to a crystal that really has none."], "values": {"is_altermagnet": false, "largest_spin_moment_within_a_sphere_μB": 0.98}, "structure": {"cell": {"a": 7.622, "b": 4.387, "c": 8.259, "beta": 107.69}, "sites": [["Rb", "1a", 0, 0, 0], ["Rb", "1e", 0.5, 0.5, 0], ["Sr", "1f", 0, 0.5, 0.5], ["Pa", "1g", 0.5, 0, 0.5], ["Se", "2m", 0.2585, 0, 0.7036], ["Se", "2n", 0.2841, 0.5, 0.2995]], "relaxed_in": "r²SCAN+rVV10", "starting_structure": "a calculated one from the Alexandria database"}, "ground_state": {"method": "r²SCAN+rVV10", "program": "dft", "energy_above_hull_meV_per_atom": 0, "magnetic_order": "antiferromagnetic"}, "notes_on_the_results": {"notes": ["In the calculated order, spins are opposed in all of the Pa–Pa pairs at 4.39 Å. The real crystal's pattern can be another.", "It isn't an altermagnet, since a translation takes one spin's atoms to the other's, which makes the two spins' bands the same at every k-point. None of the orders that were searched is one."]}}